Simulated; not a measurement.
{"formula": "PbCdOS", "space_group": "P6_3mc", "property": "refractive index and optical absorption", "method": {"name": "r²SCAN by independent particles, moved to HSE06's gap, without excitons, local fields, phonons or spin–orbit coupling", "program": "dft", "known_error": "In our tests on 54 crystals with direct gaps over 1.2 eV, it missed the refractive index measured below the gap by 3% on average, while Abbe numbers were about a quarter too high, and absorption near the edge was often only half the measured."}, "notes": ["Local fields would lower the index and the absorption most for light polarised perpendicular to its layers. In our tests on four layered semiconductors, that index less the one within the layers was 0.2 to 0.6 too high, so a large birefringence may be half the real one, and a small one many times too small or of the wrong sign. If p, d or f levels of Pb form a band edge, spin–orbit coupling mixes them, which can shrink the spread between polarisations.", "The onsets share the error of HSE06's gap. In our tests on 56 compounds of Tl, Pb or Bi, HSE06 without spin–orbit coupling missed the measured gap by 0.5 eV on average, and was usually too wide.", "The remaining notes are on the crystal's structure and ground state.", "The gap of an oxide of Zn, Cd, In or tetravalent Sn in r²SCAN is often half the real one.", "With spin–orbit coupling a gap in r²SCAN is usually too narrow, so it needn't be nearer the real one than the gap without."], "caution": "Some of these results are doubtful; see the notes after them.", "structure": {"cell": {"a": 3.962, "c": 12.798}, "sites": [["Pb", "2b", "1/3", "2/3", 0], ["Cd", "2a", 0, 0, 0.2358], ["O", "2a", 0, 0, 0.067], ["S", "2b", "1/3", "2/3", 0.3209]], "relaxed_in": "r²SCAN", "starting_structure": "a calculated one from the Open Quantum Materials Database"}, "values": {"refractive_index_at_long_wavelengths": 2.53, "electronic_permittivity": 6.4, "refractive_index_at_589_nm": 2.75, "refractive_index_at_589_nm_by_polarisation": {"across c": 2.79, "along c": 2.67}, "birefringence_at_long_wavelengths": 0.096, "birefringence_at_589_nm": 0.123, "abbe_number": 8.0, "onset_of_direct_absorption_at_1_per_μm_eV": 2.86, "onset_above_band_gap_eV": 0.14, "onset_of_direct_absorption_at_10_per_μm_eV": 3.22, "direct_absorption_at_589_nm_per_μm": 0, "efficiency_of_an_ideal_solar_cell_0.5_μm_thick_by_direct_absorption_percent": 5.8}, "ground_state": {"method": "r²SCAN", "program": "dft", "energy_above_hull_meV_per_atom": 91, "magnetic_order": "none"}, "notes_on_the_results": {"notes": ["Every transition is moved up by 0.53 eV, which makes the least direct gap 2.84 eV, as in HSE06. The band gap in HSE06 is 2.73 eV, and without phonons nothing is absorbed between the two.", "The transition across r²SCAN's least direct gap, at Γ, is allowed: its Kane energy 2|p|²/m is 3.94 eV, as a mean over polarisations (5.9 across c and 0.00 along c). That is summed over the 4 transitions within about 0.03 eV of the lowest.", "Some polarisation reaches 1 per μm at 2.85 eV, and at 3.14 eV all of them do, a spread of 0.29 eV. By axis, it is first reached at 2.85 eV across c and 3.14 eV along c.", "Up to 10 eV, the mean ε₂, smoothed by 0.1 eV, has peaks of 9.6 at 3.9 eV, 7.5 at 5.4 eV and 7.8 at 7.2 eV.", "Sunlight (AM1.5G) offers 3.8 mA/cm² above the band gap of 2.73 eV, of which a film 500 nm thick on a mirror, with no reflection at its front, absorbs 2.6 by direct transitions. With only the radiative loss of a perfect absorber with that gap, a film's efficiency would be 5.8%.", "Spin–orbit coupling, which is left out, narrows the least direct gap by 0.17 eV, and may move the onsets by as much. The Abbe number would be lower, with the edge so near to blue light."]}, "run_times": {"this_property": ["HSE06 single point with band energies (8 atoms, 72 k-points, bands at 4 k-points): 26 s on 16 vCPUs (Intel Xeon).", "r²SCAN single point with independent-particle optics (8 atoms, 147 k-points, 80 bands, k·p interpolation between the k-points): 45 s on 4 vCPUs (Intel Xeon).", "r²SCAN single point with independent-particle optics (8 atoms, 147 k-points, 1 k-point for the optics, 14 empty bands): 16 s on 4 vCPUs (Intel Xeon).", "Together these used 11 vCPU-minutes."]}}